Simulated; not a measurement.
{"formula": "Ba2Ru3O8", "space_group": "C2/m", "property": "lattice thermal conductivity", "of": {"temperature_K": 300}, "method": {"name": "the phonons' Boltzmann equation by relaxation times, with three-phonon and isotope scattering but none by spins, and wave-like tunnelling between branches, on forces from r²SCAN", "program": "The DFT code and phono3py 4.13, with our own scripts for the force constants", "known_error": "In our tests near 300 K, some in PBEsol, crystals that were too anharmonic for this method or had imaginary modes came out at 0.3 to 4 times the measured value."}, "notes": ["The crystal is taken as perfectly ordered, and any mixing of its elements on one kind of site, as in a solid solution, would usually lower the conductivity, and greatly if their masses differ widely.", "An element's sites are numbered in the order in which the structure lists them.", "Wavevectors q are in the reciprocal axes of the conventional cell.", "The remaining notes are on the crystal's structure and ground state.", "r²SCAN can choose the wrong magnetic order, or give one to a crystal that really has none."], "caution": "Some of these results are doubtful; see the notes after them.", "values": {"conductivity_W_per_m_K": null}, "structure": {"cell": {"a": 12.1, "b": 6.38, "c": 5.374, "beta": 110.41}, "sites": [["Ba", "4i", 0.2828, 0, 0.822], ["Ru", "2a", 0, 0, 0], ["Ru", "4h", 0, 0.2553, 0.5], ["O", "4i", 0.0884, 0, 0.3999], ["O", "4i", 0.402, 0, 0.5134], ["O", "8j", 0.0894, 0.2137, 0.8784]], "relaxed_in": "r²SCAN", "starting_structure": "a calculated one from the Alexandria database"}, "ground_state": {"method": "r²SCAN", "program": "dft", "energy_above_hull_meV_per_atom": 67, "magnetic_order": "antiferromagnetic"}, "notes_on_the_results": {"notes": ["The conductivity isn't settled, since the fitted force constants give imaginary phonons, among them one of 12i cm⁻¹ at q = (1/3, 0, −1/12) (in the Brillouin zone of C2/m), moving the atoms mostly along b, with 43% of its kinetic energy on Ru (29% on Ru2 and 14% on Ru1), 37% on Ba and 19% on O, so the crystal may be unstable at 0 K in this method, though the error from the fit or the k-points can be as large in a soft mode.", "With the imaginary modes simply left out, phono3py gives 5.9 W/(m K) at 300 K, as a mean over directions, with principal values from 4.5 to 7.5. That is by relaxation times and tunnelling, and without four-phonon scattering. It may be far off, and counts as no value. In our test in DFT, five real crystals with modes of up to 110i cm⁻¹ came out at 0.3 to 1.9 times their measured conductivities.", "The forces are those of the antiferromagnetic state that was calculated, at 0 K. Its spins then have less symmetry than the crystal, so the fit averages the force constants over their domains, and misses the harmonic forces by 1.5%. Heat that the spins carry is left out, and so is their scattering of phonons. That scattering would lower the lattice's part, above all where the spins are disordered. In our test at 300 K, MnF₂, MnO and MnTe, and NiO and Fe₂O₃ with a U, came out at 0.7 to 1.4 times their measured conductivities, but Cr₂O₃ at 3.4 times.", "A separate calculation of its harmonic spectrum, by frozen waves, found no imaginary mode at its own wavevectors.", "The remaining notes are on the crystal's structure and ground state.", "In its magnetic order, a distortion strains the crystal by up to 0.4% and shifts atoms by up to 0.03 Å, which is averaged out in the structure that is given.", "Without a U, the gap in r²SCAN of a compound with moments on an open d shell can be several times too narrow.", "The ground state leaves out spin–orbit coupling, which is strong on Ru, and can change or remove the moments, and with them the order and any gap."]}, "run_times": {"this_property": ["Drawing of randomly displaced supercells: 2 s on 4 vCPUs (Intel Xeon).", "r²SCAN single point, 58 runs (spin-polarised): from 42 s (78 atoms, 6 k-points) to 9.0 min (130 atoms, 6 k-points) on 16 vCPUs (AMD EPYC), summing to 2.5 h.", "PBEsol+U single point, 2 runs (26 atoms, 24 k-points, spin-polarised): 23 to 25 s each on 4 vCPUs (AMD EPYC).", "PBEsol+U single point (26 atoms, 105 k-points, spin-polarised): 21 s on 16 vCPUs (AMD EPYC).", "PBEsol+U search for the lowest filling of the orbitals (26 atoms, 8 k-points, spin-polarised, light settings): 3.6 min on 4 vCPUs (AMD EPYC).", "PBEsol+U relaxation (26 atoms, 24 k-points, spin-polarised, 7 steps): 26 s on 16 vCPUs (AMD EPYC).", "PBEsol+U single point with band energies, 2 runs (26 atoms, 105 k-points, spin-polarised): 29 s (bands at 52 k-points) and 54 s (bands at 108 k-points) on 16 vCPUs (AMD EPYC).", "PBEsol+U DFPT permittivity and Born charges with their ground state (26 atoms, 72 k-points, 144-point k-mesh for the field's response in a reduced basis, spin-polarised): 9.1 min on 32 vCPUs (AMD EPYC).", "phono3py, harmonic phonons, after a fit of force constants to given forces (13 atoms, 630 q-points): 69 s on 16 vCPUs (Intel Xeon).", "phono3py, phonon Boltzmann transport by relaxation times with three-phonon scattering, after a fit of force constants to given forces (13 atoms, 630 q-points): 3.5 min on 16 vCPUs (Intel Xeon).", "Together these used 47 vCPU-hours."]}}